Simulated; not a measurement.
{"formula": "Sr2Hf3O8", "space_group": "C2/m", "property": "point defect", "of": {"defect": "interstitial O"}, "method": {"name": "HSE06 supercell at one k-point, with the atoms held where r²SCAN left them after a search in PBEsol, and corrected for its size", "program": "VASP 6.6.1, with our DFT code for the band gap and the permittivities, and pydefect 0.10.1 for the correction"}, "notes": ["Charges from +4 to −2 were calculated, in a supercell of 65 atoms whose images lie 9.9 Å apart. There, at one mean-value k-point, away from Γ, VASP relaxed 25 defect structures with PBEsol, and then, with r²SCAN, the best at each charge that the defect held. A relaxation stops, often at its first step in the second functional, once it is predicted to gain under 4 meV more in the first or 8 meV in the second, and that gain is counted. One that runs out of steps may have up to 50 meV left. The size correction (after Kumagai and Oba) uses a static permittivity of 9.4 to 17.6 by axis.", "VASP then ran HSE06 on six of the defect's structures and on the perfect cell, with the atoms held. Those are the states that were stable in r²SCAN or might become so, and the hybrid hasn't tested any other charge. The valence-band top is the perfect cell's highest level, moved by r²SCAN's step from its k-point to the true top, and the gap of 6.0 eV is HSE06's by our DFT code. These values leave out spin–orbit coupling, which hardly changes the ground state's gap.", "Each charge's spin was chosen at a k-point that splits degenerate levels, and in PBEsol unless another came close there, so a higher one may be the true one. Only its likeliest places were calculated, so a lower one may have been missed. Only the nearest neighbours are listed, so longer bonds may be left out.", "The remaining notes are on the crystal's structure and ground state.", "The gap in r²SCAN is typically 20 to 30% too narrow, by our tests."], "caution": "Some of these results are doubtful; see the notes after them.", "values": {"host_band_gap_eV": 5.95, "stable_charges": [2, 1, 0, -1, -2], "transition_levels": [{"charges": "+2/+1", "above_valence_band_eV": 0.7, "below_conduction_band_eV": 5.25}, {"charges": "+1/0", "above_valence_band_eV": 0.9, "below_conduction_band_eV": 5.05}, {"charges": "0/-1", "above_valence_band_eV": 2.87, "below_conduction_band_eV": 3.08}, {"charges": "-1/-2", "above_valence_band_eV": 3.53, "below_conduction_band_eV": 2.42}]}, "structure": {"cell": {"a": 11.859, "b": 6.515, "c": 5.451, "beta": 110.71}, "sites": [["Sr", "4i", 0.2798, 0, 0.8409], ["Hf", "2a", 0, 0, 0], ["Hf", "4h", 0, 0.2629, 0.5], ["O", "4i", 0.0961, 0, 0.4071], ["O", "4i", 0.3969, 0, 0.5445], ["O", "8j", 0.1027, 0.2169, 0.8912]], "relaxed_in": "r²SCAN", "starting_structure": "a calculated one from the Alexandria database"}, "ground_state": {"method": "r²SCAN", "program": "our DFT code", "energy_above_hull_meV_per_atom": 69, "magnetic_order": "none"}, "notes_on_the_results": {"notes": ["As the Fermi level rises through the gap, the defect's charge goes from +2 to +1, then 0, then −1, then −2. (+2/+1) lies 0.70 eV above the valence-band top and 5.25 eV below the conduction-band bottom. (+1/0) lies 0.90 eV above the valence-band top and 5.05 eV below the conduction-band bottom. (0/−1) lies 2.87 eV above the valence-band top and 3.08 eV below the conduction-band bottom. (−1/−2) lies 3.53 eV above the valence-band top and 2.42 eV below the conduction-band bottom.", "Counting from the valence-band top, the study from r²SCAN's energies, in the same gap, has (+2/+1) at 0.56 eV; (+1/0) at 0.91 eV; (0/−1) at 2.63 eV; (−1/−2) at 3.52 eV.", "At a charge of −2, it has 2 Hf at 2.08 Å, 3 O at 2.30 to 2.50 Å and 2 Sr at 2.44 to 2.53 Å, and one O atom has moved 0.9 Å away from it. At a charge of −1, with one unpaired electron and 88% of the atoms' spin on two O, it has 2 Hf at 2.07 to 2.14 Å, 1 O at 2.08 Å and 1 Sr at 2.60 Å, and one O atom has moved 1.2 Å away from it. At a charge of 0, it has 1 O at 1.52 Å, and one O atom has moved 0.9 Å away from it. At a charge of +1, with one unpaired electron and 64% of the atoms' spin on one O, it has 1 O at 1.41 Å. At a charge of +2, it has 2 O at 1.49 to 1.52 Å.", "At a charge of +1, HSE06 leaves a force of 1.9 eV/Å, net of any in the perfect cell, on an atom, so that state might gain up to some tenths of an eV by relaxing.", "The charge +1 is stable by only 0.10 eV, which is within this method's error, so it may not be stable at all. In the study in r²SCAN, the last hole at a charge of +2 and +1 is bound hardly more deeply, if at all, than one that traps itself in the perfect crystal, which gains 0.79 eV with its self-interaction avoided. So it may belong or pass to the host, and those charges may not be stable. HSE06 often makes so wide a gap too narrow, by a few tenths of an eV or, in the widest, by over 2 eV, so levels may lie further from one edge or both than is given, and one just inside the true gap may be missed."], "on_the_method": {"known_error": "This sort of defect wasn't checked systematically, but donors' levels deeper than 0.1 eV were 0.3 eV from measured ones on average, and anion vacancies' 0.5 eV."}}, "run_times": {"this_property": ["Our DFT code, r²SCAN single point (13 atoms, 48 k-points): 8 s on 4 vCPUs (Intel Xeon 6975P-C).", "Our DFT code, HSE06 single point with band energies (13 atoms, 30 k-points, bands at 5 k-points): 40 s on 16 vCPUs (AMD EPYC).", "Our DFT code, r²SCAN single point with band energies (13 atoms, 135 k-points, bands at 4 k-points): 20 s on 4 vCPUs (Intel Xeon 6975P-C).", "Our DFT code, r²SCAN DFPT Γ-point phonons, permittivity and Born charges with their ground state (13 atoms, 48 k-points, further k-points of its own for the field's response): 5 s on one H100 GPU.", "pydefect, finite-size charge corrections, 36 runs: 2 to 4 s each on 4 vCPUs (AMD EPYC), summing to 91 s.", "Its runs, timed or not, include those on the perfect crystal, and the semilocal search for the defect's structures."]}}